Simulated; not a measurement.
{"formula": "BaCuCrTe3", "space_group": "Cmcm", "property": "Bader charges", "method": {"name": "r²SCAN+rVV10, with Bader's analysis of the density", "program": "our DFT code", "known_error": "In our tests on over 100 crystals, our DFT code's and VASP's mean charges of an element differed by 0.01 e in the median, and by about 0.3 e at most, in perchlorates, where our DFT code's match a calculation with all the electrons."}, "notes": ["Sites are numbered by element in the order of the structure's list, and are given only where an element's atoms differ by 0.05 e or more.", "A Bader charge is not an oxidation state: in a salt it's usually smaller, and in an alloy it also counts how the atoms share the space.", "Our own script averages the atoms' charges, and gives any maximum of the density on a bond between two like atoms of a non-metal or metalloid to those atoms.", "Electrons between the atoms, as in an electride, count as an atom's unless the density has a maximum there.", "The values leave out spin–orbit coupling.", "The remaining notes are on the crystal's structure and ground state.", "r²SCAN+rVV10 can give a metal moments that are too large, or that the real one lacks, and can choose the wrong order."], "caution": "The crystal's structure or ground state is in some doubt; see the notes after the results.", "values": {"mean_charges_e": {"Ba": 1.37, "Cu": 0.17, "Cr": 1.04, "Te": -0.86}, "charges_of_unlike_sites_e": {"Te1": -0.81, "Te2": -0.89}, "mean_basin_volumes_Å3": {"Ba": 27.1, "Cu": 14.8, "Cr": 13.1, "Te": 36.3}}, "structure": {"cell": {"a": 4.264, "b": 14.19, "c": 10.842}, "sites": [["Ba", "4c", 0, 0.2416, 0.25], ["Cu", "4c", 0, 0.5381, 0.25], ["Cr", "4a", 0, 0, 0], ["Te", "4c", 0, 0.9362, 0.25], ["Te", "8f", 0, 0.3728, 0.5412]], "relaxed_in": "r²SCAN+rVV10", "starting_structure": "a calculated one from the Open Quantum Materials Database"}, "ground_state": {"method": "r²SCAN+rVV10", "program": "our DFT code", "energy_above_hull_meV_per_atom": 58, "magnetic_order": "ferromagnetic", "kind_of_order_is_decided_in_this_method": false}, "notes_on_the_results": {"notes": ["The remaining notes are on the crystal's structure and ground state.", "The magnetic order is undecided, since the lowest states are too close to rank with confidence."]}, "run_times": {"this_property": ["Our DFT code, r²SCAN+rVV10 single point with Bader charges (12 atoms, 288 k-points, spin-polarised): 85 s on 16 vCPUs (AMD EPYC)."]}}